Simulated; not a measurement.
{"formula": "MgZnO2", "space_group": "R-3m", "property": "band gap under pressure", "method": {"name": "r²SCAN, from cells of slightly less and more volume with the shape and atoms relaxed, at 0 K", "program": "dft", "known_error": "In our tests of r²SCAN on nine mostly stiff crystals without moments, the gap's dE/d ln V was on average 1.0 eV from the measured one and its dE/dP 7 meV per GPa, though a soft crystal's error per GPa can be many times that."}, "notes": ["The remaining notes are on the crystal's structure and ground state.", "The gap in r²SCAN is typically 20 to 30% too narrow, by our tests."], "values": {"gap_slope_with_pressure_meV_per_GPa": 39.0, "gap_slope_with_log_volume_eV": -6.98, "least_direct_gap_slope_with_log_volume_eV": -7.54, "hydrostatic_bulk_modulus_GPa": 179}, "structure": {"cell": {"a": 3.001, "c": 14.626}, "sites": [["Mg", "3a", 0, 0, 0], ["Zn", "3b", 0, 0, 0.5], ["O", "6c", 0, 0, 0.2523]], "relaxed_in": "r²SCAN", "starting_structure": "a calculated one from the Alexandria database"}, "ground_state": {"method": "r²SCAN", "program": "dft", "energy_above_hull_meV_per_atom": 50, "band_gap_eV": 3.38, "magnetic_order": "none"}, "notes_on_the_results": {"notes": ["With 2% less and more volume (steps of 0.02 in ln V), and the shape and atoms relaxed, the pressure changes by +3.73 and −3.43 GPa, which is a bulk modulus of 179 GPa. Each 1% of volume changes a by 0.34% and c by 0.33%.", "The r²SCAN gap changes by +141 meV when squeezed and by −138 meV when stretched, so dE/d ln V is −6.98 eV and dE/dP is 39.0 meV per GPa.", "The least direct gap changes by +153 meV when squeezed and by −149 meV when stretched, so its dE/d ln V is −7.54 eV and its dE/dP is 42.1 meV per GPa."]}, "run_times": {"this_property": ["r²SCAN relaxation in a fixed cell, 5 runs (4 atoms, 1,323 k-points): from 5 s to 8 s (both of those: 1 step) on 4 vCPUs (AMD EPYC), summing to 33 s.", "r²SCAN single point with band energies, 3 runs (4 atoms, 256 k-points, bands at 69 k-points): 5 s each on 4 vCPUs (AMD EPYC), summing to 15 s.", "Together these used 3.2 vCPU-minutes."]}}